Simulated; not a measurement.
{"material": "Al₃Sc(111) on YSi(111) (CrB structure)", "family": "metal films on silicides and a germanide", "design": {"metal": "Al3Sc(111)", "substrate": "YSi(111)"}, "interface": "Al₃Sc(111) on YSi(111) (CrB structure)", "metal_structure": "L1₂", "model": "A clean film on a clean face, at 0 K. It is strained to a common cell with at least six of its atoms to a layer, and never to a smaller one or a multiple of that, even where the two lattices match, so it usually meets the face at many different sites. The work of adhesion is the work to part them, or twice the metal's surface energy if that is less. The contact angle follows from it by the Young–Dupré equation.", "method": "r²SCAN+rVV10 with PAW at 450 eV, in the DFT code. The learned potential PET-MAD searched for the face's reconstruction and the film's placing, and DFT relaxed the lowest that it found, with the ceramic's lower half held and the film's outer layers rigid. There is no dipole correction. Each material's crystal and surface energy, and an insulator's band edges, were calculated once beforehand, and aren't among this design's timed runs.", "check_against_measurements": {"summary": "No measurement of wetting was found for these crystals, so the values are unchecked. On insulating oxides and halides, the same method's changes were 0.73 J/m² off, against 0.84 for predicting none.", "properties": {}}, "known_limit": "The work to part is the strained film's, while the metal's surface energy is the unstrained one. The contact angle, the cap on the work of adhesion and any interface energy therefore mix the two, and may be biased where the strain changes the film's area by over 5%, as it does in this cell. The size of that bias wasn't calculated.", "warnings": ["To fit the cell, the film is strained by over 7% in one direction, far more than a thick film would hold. The work to part is that strained film's, while the metal's surface energy, which sets the contact angle and caps the work of adhesion, is the unstrained one.", "The film is perfectly ordered, and none of its elements is let gather at a face. Its contact angle is only formal."], "work_of_adhesion_J_per_m2": 2.08, "work_to_part_J_per_m2": 2.08, "work_to_part_before_sides_relax_J_per_m2": 2.36, "work_to_part_by_PET_MAD_J_per_m2": 1.79, "given_back_as_sides_relax_J_per_m2": {"film": 0.2, "ceramic": 0.08}, "contact_angle_degrees": 67, "metal_surface_energy_J_per_m2": 1.5, "ceramic_surface_energy_mean_of_both_faces_J_per_m2": 1.32, "first_layer_above_highest_ceramic_atom_angstrom": 2.13, "first_layer_to_nearest_ceramic_atom": {"Al–Si": {"least_angstrom": 2.52, "mean_angstrom": 3.05, "film_atoms": 12, "film_atoms_near_the_least": 6, "near_means_within_angstrom": 0.35}, "Al–Y": {"least_angstrom": 2.87, "mean_angstrom": 3.08, "film_atoms": 12, "film_atoms_near_the_least": 11, "near_means_within_angstrom": 0.35}, "Sc–Si": {"least_angstrom": 2.69, "mean_angstrom": 2.83, "film_atoms": 4, "film_atoms_near_the_least": 4, "near_means_within_angstrom": 0.35}, "Sc–Y": {"least_angstrom": 3.32, "mean_angstrom": 3.47, "film_atoms": 4, "film_atoms_near_the_least": 3, "near_means_within_angstrom": 0.35}}, "in_the_top_angstrom_of_a_cell_of_the_bare_face": "2 Si and 2 Y", "area_angstrom2": 125.4, "film_principal_strains": [0.095, -0.0071], "angle_as_laid_between_film_shortest_in_plane_bond_and_face_shortest_repeat_degrees": 0.0, "k_mesh": [5, 1, 1], "crystals": ["YSi is indexed in Cmcm, with a = 4.275 Å, b = 10.536 Å, c = 3.833 Å, as DFT relaxed it. It started from the Materials Project's entry mp-9972, which PET-MAD relaxed first.", "Al₃Sc is indexed in Pm-3m, with a = 4.079 Å, as DFT relaxed it. It started from the Materials Project's entry mp-2121, which PET-MAD relaxed first."], "structure_relaxed_by_PET_MAD": {"cell_angstrom": [[1.607, 5.512, 0.0], [-21.133, 5.512, 0.0], [0.0, 0.0, 26.695]], "elements": ["Si", "Si", "Si", "Si", "Y", "Y", "Y", "Y", "Y", "Y", "Y", "Y", "Si", "Si", "Si", "Si", "Si", "Si", "Si", "Si", "Y", "Y", "Y", "Y", "Y", "Y", "Y", "Y", "Si", "Si", "Si", "Si", "Si", "Si", "Si", "Si", "Y", "Y", "Y", "Y", "Y", "Y", "Y", "Y", "Si", "Si", "Si", "Si", "Al", "Al", "Al", "Al", "Al", "Al", "Al", "Al", "Al", "Al", "Al", "Al", "Sc", "Sc", "Sc", "Sc", "Al", "Al", "Al", "Al", "Al", "Al", "Al", "Al", "Al", "Al", "Al", "Al", "Sc", "Sc", "Sc", "Sc", "Al", "Al", "Al", "Al", "Al", "Al", "Al", "Al", "Al", "Al", "Al", "Al", "Sc", "Sc", "Sc", "Sc", "Al", "Al", "Al", "Al", "Al", "Al", "Al", "Al", "Al", "Al", "Al", "Al", "Sc", "Sc", "Sc", "Sc"], "positions_angstrom": [[-15.274, 5.242, 5.5], [-9.588, 5.242, 5.5], [-3.903, 5.242, 5.5], [-19.351, 10.754, 5.5], [-9.452, 8.164, 5.73], [-5.375, 2.652, 5.73], [0.31, 2.652, 5.73], [-15.138, 8.164, 5.73], [-12.422, 5.959, 6.313], [-6.736, 5.959, 6.313], [-1.051, 5.959, 6.313], [-18.107, 5.959, 6.313], [-12.334, 8.922, 6.362], [-8.256, 3.41, 6.362], [-2.571, 3.41, 6.362], [-18.019, 8.922, 6.362], [-13.776, 7.999, 8.264], [-8.091, 7.999, 8.264], [-4.013, 2.487, 8.264], [-19.461, 7.999, 8.264], [-15.213, 5.427, 8.443], [-9.528, 5.427, 8.443], [-3.843, 5.427, 8.443], [-19.291, 10.94, 8.443], [-12.468, 3.283, 9.038], [-6.776, 3.339, 9.053], [-1.1, 3.268, 9.056], [-16.537, 8.79, 9.038], [-12.334, 6.233, 9.206], [-6.628, 6.288, 9.189], [-2.585, 0.699, 9.188], [-18.022, 6.229, 9.173], [-13.762, 5.295, 11.031], [-8.04, 5.461, 11.041], [-2.395, 5.263, 11.002], [-19.427, 5.251, 11.091], [-13.625, 8.208, 11.371], [-9.502, 2.87, 11.302], [-3.918, 2.7, 11.244], [-19.309, 8.193, 11.219], [-10.852, 6.172, 11.685], [-5.167, 6.235, 11.635], [-1.167, 0.413, 11.678], [-16.604, 6.019, 11.683], [-12.326, 3.531, 11.922], [-6.622, 3.732, 11.995], [-1.109, 3.325, 12.039], [-16.368, 8.924, 11.922], [-6.237, 8.409, 14.058], [-22.711, 10.458, 14.071], [-16.868, 11.897, 14.112], [-12.222, 7.587, 14.16], [-3.236, 9.645, 14.024], [-19.924, 11.083, 14.452], [-13.948, 12.561, 14.24], [-9.47, 8.105, 14.099], [-3.764, 6.88, 14.191], [-19.027, 13.842, 14.091], [-14.747, 9.791, 14.112], [-8.779, 10.911, 14.42], [-7.54, 5.809, 13.926], [-22.003, 13.219, 14.294], [-17.757, 9.133, 14.227], [-11.832, 10.512, 14.013], [-8.834, 6.526, 16.473], [-2.768, 8.003, 16.49], [-19.376, 9.457, 16.566], [-13.327, 10.858, 16.479], [-5.73, 7.14, 16.397], [-20.654, 14.311, 16.471], [-16.322, 10.165, 16.496], [-10.357, 11.454, 16.529], [-4.931, 9.939, 16.356], [-21.574, 11.541, 16.592], [-15.552, 12.919, 16.513], [-11.052, 8.704, 16.4], [-7.952, 9.252, 16.479], [-3.409, 5.195, 16.482], [-18.512, 12.21, 16.558], [-14.104, 8.106, 16.466], [-5.262, 5.704, 18.84], [-20.308, 12.594, 18.84], [-15.829, 8.46, 18.84], [-9.742, 9.838, 18.84], [-6.698, 10.527, 18.84], [-23.352, 11.905, 18.84], [-17.265, 13.284, 18.84], [-12.785, 9.149, 18.84], [-7.502, 7.771, 18.84], [-22.548, 14.662, 18.84], [-18.069, 10.527, 18.84], [-11.982, 11.905, 18.84], [-4.459, 8.46, 18.84], [-21.112, 9.838, 18.84], [-15.025, 11.216, 18.84], [-10.546, 7.082, 18.84], [-6.22, 8.92, 21.196], [-22.873, 10.298, 21.196], [-16.786, 11.676, 21.196], [-12.307, 7.542, 21.196], [-3.176, 9.609, 21.196], [-19.83, 10.987, 21.196], [-13.743, 12.365, 21.196], [-9.263, 8.231, 21.196], [-3.98, 6.852, 21.196], [-19.026, 13.743, 21.196], [-14.546, 9.609, 21.196], [-8.46, 10.987, 21.196], [-7.023, 6.164, 21.196], [-22.07, 13.054, 21.196], [-17.59, 8.92, 21.196], [-11.503, 10.298, 21.196]]}, "structure_relaxed_by_DFT": {"cell_angstrom": [[1.607, 5.512, 0.0], [-21.133, 5.512, 0.0], [0.0, 0.0, 26.695]], "elements": ["Si", "Si", "Si", "Si", "Y", "Y", "Y", "Y", "Y", "Y", "Y", "Y", "Si", "Si", "Si", "Si", "Si", "Si", "Si", "Si", "Y", "Y", "Y", "Y", "Y", "Y", "Y", "Y", "Si", "Si", "Si", "Si", "Si", "Si", "Si", "Si", "Y", "Y", "Y", "Y", "Y", "Y", "Y", "Y", "Si", "Si", "Si", "Si", "Al", "Al", "Al", "Al", "Al", "Al", "Al", "Al", "Al", "Al", "Al", "Al", "Sc", "Sc", "Sc", "Sc", "Al", "Al", "Al", "Al", "Al", "Al", "Al", "Al", "Al", "Al", "Al", "Al", "Sc", "Sc", "Sc", "Sc", "Al", "Al", "Al", "Al", "Al", "Al", "Al", "Al", "Al", "Al", "Al", "Al", "Sc", "Sc", "Sc", "Sc", "Al", "Al", "Al", "Al", "Al", "Al", "Al", "Al", "Al", "Al", "Al", "Al", "Sc", "Sc", "Sc", "Sc"], "positions_angstrom": [[-15.274, 5.242, 5.5], [-9.588, 5.242, 5.5], [-3.903, 5.242, 5.5], [-19.351, 10.754, 5.5], [-9.452, 8.164, 5.73], [-5.375, 2.652, 5.73], [0.31, 2.652, 5.73], [-15.138, 8.164, 5.73], [-12.422, 5.959, 6.313], [-6.736, 5.959, 6.313], [-1.051, 5.959, 6.313], [-18.107, 5.959, 6.313], [-12.334, 8.922, 6.362], [-8.256, 3.41, 6.362], [-2.571, 3.41, 6.362], [-18.019, 8.922, 6.362], [-13.776, 7.999, 8.264], [-8.091, 7.999, 8.264], [-4.013, 2.487, 8.264], [-19.461, 7.999, 8.264], [-15.213, 5.427, 8.443], [-9.528, 5.427, 8.443], [-3.843, 5.427, 8.443], [-19.291, 10.94, 8.443], [-12.466, 3.274, 9.027], [-6.772, 3.338, 9.046], [-1.097, 3.257, 9.034], [-16.529, 8.779, 9.021], [-12.329, 6.221, 9.204], [-6.621, 6.281, 9.181], [-2.565, 0.677, 9.19], [-18.01, 6.206, 9.169], [-13.755, 5.255, 11.056], [-8.007, 5.44, 11.045], [-2.394, 5.22, 10.997], [-19.414, 5.191, 11.1], [-13.602, 8.161, 11.363], [-9.465, 2.851, 11.31], [-3.904, 2.653, 11.227], [-19.296, 8.139, 11.22], [-10.833, 6.14, 11.663], [-5.14, 6.213, 11.611], [-1.15, 0.353, 11.675], [-16.6, 5.975, 11.682], [-12.292, 3.503, 11.918], [-6.599, 3.72, 11.992], [-1.115, 3.295, 12.009], [-16.356, 8.876, 11.918], [-6.191, 8.414, 14.056], [-22.769, 10.441, 14.009], [-16.884, 11.895, 14.113], [-12.192, 7.573, 14.128], [-3.2, 9.616, 14.002], [-19.96, 11.053, 14.452], [-13.952, 12.547, 14.223], [-9.425, 8.121, 14.09], [-3.789, 6.907, 14.188], [-19.043, 13.852, 14.078], [-14.756, 9.772, 14.097], [-8.757, 10.948, 14.406], [-7.467, 5.817, 13.942], [-21.995, 13.182, 14.271], [-17.777, 9.129, 14.194], [-11.832, 10.498, 13.987], [-8.852, 6.55, 16.462], [-2.753, 7.979, 16.492], [-19.37, 9.451, 16.561], [-13.342, 10.861, 16.458], [-5.735, 7.161, 16.428], [-20.68, 14.315, 16.458], [-16.346, 10.153, 16.491], [-10.359, 11.46, 16.519], [-4.926, 9.922, 16.352], [-21.599, 11.535, 16.586], [-15.573, 12.921, 16.492], [-11.059, 8.694, 16.376], [-7.944, 9.272, 16.434], [-3.442, 5.177, 16.431], [-18.541, 12.211, 16.52], [-14.105, 8.104, 16.422], [-5.274, 5.715, 18.816], [-20.32, 12.605, 18.816], [-15.841, 8.471, 18.816], [-9.754, 9.849, 18.816], [-6.71, 10.538, 18.816], [-23.364, 11.916, 18.816], [-17.277, 13.294, 18.816], [-12.797, 9.16, 18.816], [-7.514, 7.782, 18.816], [-22.56, 14.672, 18.816], [-18.08, 10.538, 18.816], [-11.994, 11.916, 18.816], [-4.47, 8.471, 18.816], [-21.124, 9.849, 18.816], [-15.037, 11.227, 18.816], [-10.557, 7.093, 18.816], [-6.232, 8.93, 21.171], [-22.885, 10.308, 21.171], [-16.798, 11.686, 21.171], [-12.318, 7.552, 21.171], [-3.188, 9.619, 21.171], [-19.842, 10.997, 21.171], [-13.755, 12.375, 21.171], [-9.275, 8.241, 21.171], [-3.992, 6.863, 21.171], [-19.038, 13.753, 21.171], [-14.558, 9.619, 21.171], [-8.471, 10.997, 21.171], [-7.035, 6.174, 21.171], [-22.081, 13.064, 21.171], [-17.602, 8.93, 21.171], [-11.515, 10.308, 21.171]]}, "run_times": ["search of a film's placings with PET-MAD (112 atoms): 107 s on 16 vCPUs (AMD EPYC).", "r²SCAN+rVV10 relaxation of a slab, 5 runs (48 to 112 atoms): 51 to 490 s each on 16 vCPUs (AMD EPYC, Intel Xeon)."]}